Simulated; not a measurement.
{"formula": "Y4Ga2Sn5", "space_group": "P2/m", "property": "electric field gradients and quadrupole couplings", "method": {"name": "r²SCAN", "program": "dft", "known_error": "In our tests on 74 crystals, 83 quadrupole couplings of various elements lay typically 10% from the measured ones, and within 25% four times in five, though small ones can be far off."}, "notes": ["The gradients are for atoms at rest. Vzz is the tensor's principal value of largest size. A coupling is the size of eQVzz/h, for the isotope's tabulated quadrupole moment Q (Stone, IAEA, INDC(NDS)-0833, 2021). A site's number counts its element's sites in the structure's order.", "Spin–orbit coupling is left out, which can move the gradients at and beside Sn. In our tests it moved some heavy elements' by next to nothing, and Bi's in Bi₂Se₃ by over half."], "caution": "Some of these results are doubtful; see the notes after them.", "structure": {"cell": {"a": 7.369, "b": 4.273, "c": 8.801, "beta": 91.5}, "sites": [["Y", "2m", 0.2641, 0, 0.5983], ["Y", "2m", 0.2784, 0, 0.1371], ["Ga", "2n", 0.4149, 0.5, 0.3775], ["Sn", "1b", 0, 0.5, 0], ["Sn", "2n", 0.0517, 0.5, 0.3406], ["Sn", "2n", 0.375, 0.5, 0.8675]], "relaxed_in": "r²SCAN", "starting_structure": "a calculated one from the Alexandria database"}, "values": {"sites": {"Y1": {"Vzz_1e21_V_per_m2": 2.32, "asymmetry": 0.58}, "Y2": {"Vzz_1e21_V_per_m2": -1.49, "asymmetry": 0.84}, "Ga": {"Vzz_1e21_V_per_m2": -4.45, "asymmetry": 0.78, "Vzz_axis": "along b", "isotope": "69Ga", "quadrupole_coupling_size_MHz": 18.4, "highest_NQR_line_MHz": 10.1}, "Sn1": {"Vzz_1e21_V_per_m2": 28.4, "asymmetry": 0.69}, "Sn2": {"Vzz_1e21_V_per_m2": -13.9, "asymmetry": 0.88}, "Sn3": {"Vzz_1e21_V_per_m2": -12.8, "asymmetry": 0.39}}}, "ground_state": {"method": "r²SCAN", "program": "dft", "energy_above_hull_meV_per_atom": 34, "magnetic_order": "none"}, "notes_on_the_results": {"notes": ["By Löwdin's projections, Ga's p orbital along the axis of Vzz holds 0.96 electrons, and the two across it 0.76 each on average. These counts move charge from anions to cations, so they compare only between sites with like neighbours, and to about 0.03 electron. In our tests an imbalance of under 0.2 electron followed the gradient poorly.", "At Y1, Y2, Sn1, Sn2 and Sn3, a coarser mesh of k-points may change the gradient by up to a quarter, or by 0.04 × 10²¹ V/m² where it is small.", "Where the asymmetry is near 1, Vzz's sign and axis say little."]}, "run_times": {"this_property": ["r²SCAN single point with electric field gradients, 2 runs (11 atoms): 13 s (320 k-points) and 25 s (672 k-points) on 16 vCPUs (AMD EPYC).", "r²SCAN single point (11 atoms, 320 k-points): 17 s on 16 vCPUs (AMD EPYC).", "Together these used 15 vCPU-minutes."]}}